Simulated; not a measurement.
{"formula": "LaPO4", "space_group": "P2_1/c", "property": "the electronic and static permittivities, Born charges and optical vibrations at Γ", "method": {"name": "the dielectric response, starting from the crystal as relaxed in HSE06", "program": "our DFT code", "run_in": "HSE06", "as_run": ["Our DFT code calculated the response to a field and the vibrations at Γ by perturbation theory in HSE06, for the relaxed crystal. The force constants come from a coarser k-mesh than usual, and are corrected by the change that r²SCAN shows between the two."], "by_quantity": ["birefringence: HSE06, of the electrons alone, at long wavelengths; in size", "refractive index: HSE06, of the electrons alone, at long wavelengths"], "in_general": "Perturbation theory gives the electronic permittivity and, except in most magnets, the Born charges. Where it can't take the ground state's functional, another stands in. Harmonic vibrations give the ions' part. Against measurements, r²SCAN's electronic permittivity was typically 5% off (HSE06's 2%), at worst 31% high or 66% low, and the top frequency 3%. Across 120 crystals, r²SCAN's static permittivity was typically 4% off below 20, and 21% above. Our DFT code gives the electrons' response and force constants. A repeat uses VASP. Our own scripts take slopes where runs give only forces or Berry phases, impose symmetry and sum rules, find the modes, and apply Gonze and Lee's formulas."}, "notes": ["Our DFT code calculated the response to a field and the vibrations at Γ by perturbation theory in HSE06, for the relaxed crystal. The force constants come from a coarser k-mesh than usual, and are corrected by the change that r²SCAN shows between the two."], "structure": {"cell": {"a": 6.497, "b": 7.103, "c": 8.273, "beta": 126.01}, "sites": [["La", "4e", 0.1862, 0.159, 0.2848], ["P", "4e", 0.306, 0.6621, 0.1954], ["O", "4e", 0.1164, 0.6715, 0.6189], ["O", "4e", 0.1924, 0.5071, 0.2501], ["O", "4e", 0.3317, 0.6042, 0.0289], ["O", "4e", 0.4223, 0.2136, 0.1298]], "relaxed_in": "HSE06", "starting_structure": "a measured one from the Crystallography Open Database"}, "values": {"electronic_permittivity": 3.17, "static_permittivity": 12.0, "refractive_index": 1.78, "birefringence": 0.059, "lowest_optical_vibration_at_Γ_in_cm⁻¹": 86, "highest_vibration_at_Γ_without_the_longitudinal_shift_in_cm⁻¹": 1104, "highest_vibration_at_Γ_with_the_longitudinal_shift_in_cm⁻¹": 1183}, "notes_on_the_results": {"notes": ["Electronic permittivity ε∞, with the ions held: 3.10 along b, and from 3.10 to 3.31 in the plane of a and c, with a mean of 3.17. Well below the gap and above the vibrations, the mean gives a refractive index of 1.780, and the birefringence is 0.059.", "Born charges in e, as means over directions: La +4.21, P +3.60 (principal values +3.28, +3.39 and +4.13), O1 −1.96 (principal values −2.58, −1.76 and −1.55), O2 −1.96 (principal values −2.87, −1.94 and −1.06), O3 −1.96 (principal values −2.76, −1.87 and −1.24), O4 −1.93 (principal values −2.77, −1.98 and −1.04).", "Static permittivity, with the ions free and the cell held: 11.2 along b, and from 11.7 to 13.0 in the plane of a and c, with a mean of 12.0. Of the 8.82 that the ions add to the mean, 1.74 comes from the vibration at 195 cm⁻¹ (kinetic energy 48% O and 46% La), 1.23 from that at 169 cm⁻¹ (71% O and 21% La) and 1.19 from that at 149 cm⁻¹ (70% O, 19% La and 11% P). The lowest vibration that adds 0.1 or more is at 90 cm⁻¹ (82% La and 14% O), and adds 0.17. The polar vibrations' mean frequency, weighted by what each adds and taken over inverse squares, is 173 cm⁻¹.", "Optical vibrations at Γ, without the longitudinal shift, run from 86 to 1104 cm⁻¹, and number 69. The lowest one's kinetic energy is 82% La and 13% O, and the highest one's 57% O and 43% P. With the field that a long polar wave brings, the highest frequency in any direction is 1183 cm⁻¹."]}, "run_times": {"this_calculation": ["Our DFT code, HSE06 DFPT Γ-point phonons with their ground state (24 atoms, 12 k-points): 21 min on 16 vCPUs (AMD EPYC).", "Our DFT code, r²SCAN DFPT Γ-point phonons with their ground state, 2 runs (24 atoms): 1.7 min (12 k-points) and 4.0 min (36 k-points) on 16 vCPUs (AMD EPYC).", "Our DFT code, HSE06 single point (24 atoms, 8 k-points): 34 s on 16 vCPUs (Intel Xeon).", "Our DFT code, HSE06 DFPT permittivity and Born charges with their ground state (24 atoms, 8 k-points): 8.1 min on 16 vCPUs (Intel Xeon).", "Together these used 9.4 vCPU-hours."]}}